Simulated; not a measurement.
{"formula": "KCuPuBr5", "space_group": "C2/c", "property": "electric field gradients and quadrupole couplings", "method": {"name": "r²SCAN+U (U = 1 eV on Pu)", "program": "dft", "known_error": "In our tests on 74 crystals, none a known magnet or with a U, 83 quadrupole couplings lay typically 10% from the measured ones, but small ones can be far off, and in four salts with nearly degenerate d orbitals Fe's Mössbauer splittings were mostly 1.6 to 3 times too large."}, "notes": ["The gradients are for atoms at rest. Vzz is the tensor's principal value of largest size. A coupling is the size of eQVzz/h, for the isotope's tabulated quadrupole moment Q (Stone, IAEA, INDC(NDS)-0833, 2021). A site's number counts its element's sites in the structure's order.", "Spin–orbit coupling is left out, which can move the gradients at and beside Pu. In our tests it moved some heavy elements' by next to nothing, and Bi's in Bi₂Se₃ by over half.", "The gradients are those of the magnetic state, whose order, uneven filling of the orbitals or slight distortion can give a site a gradient or an asymmetry that the structure's symmetry forbids. Where it makes a site's atoms differ, the largest is given. An NQR line leaves out the hyperfine field of that order, which would split it.", "The remaining notes are on the crystal's structure and ground state.", "r²SCAN binds monovalent Cu in halides too weakly against divalent Cu and the metal, by 0.3 to 0.5 eV for each Cu atom in our tests against measurement. So it makes the real CuCl, CuBr and CuI unstable, and halides with less Cu too stable.", "r²SCAN+U can choose the wrong magnetic order, or give one to a crystal that really has none."], "caution": "The crystal's structure or ground state is in some doubt; see the notes after the results.", "structure": {"cell": {"a": 9.253, "b": 12.319, "c": 10.527, "beta": 113.19}, "sites": [["K", "4e", 0, 0.3648, 0.25], ["Cu", "4e", 0, 0.6915, 0.25], ["Pu", "4a", 0, 0, 0], ["Br", "4e", 0, 0.0986, 0.25], ["Br", "8f", 0.1273, 0.205, 0.6263], ["Br", "8f", 0.1835, 0.4249, 0.936]], "relaxed_in": "r²SCAN+U (U = 1 eV on Pu)", "starting_structure": "a calculated one from the Alexandria database"}, "values": {"sites": {"K": {"Vzz_1e21_V_per_m2": 1.96, "asymmetry": 0.08, "isotope": "39K", "quadrupole_coupling_size_MHz": 2.85, "highest_NQR_line_MHz": 1.43}, "Cu": {"Vzz_1e21_V_per_m2": -0.56, "asymmetry": 0.72, "Vzz_axis": "along c", "isotope": "63Cu", "quadrupole_coupling_size_MHz": 2.97, "highest_NQR_line_MHz": 1.61}, "Pu": {"Vzz_1e21_V_per_m2": null}, "Br1": {"Vzz_1e21_V_per_m2": 9.47, "asymmetry": 0.76, "isotope": "79Br", "quadrupole_coupling_size_MHz": 70.7, "highest_NQR_line_MHz": 38.6}, "Br2": {"Vzz_1e21_V_per_m2": 14.0, "asymmetry": 0.48, "isotope": "79Br", "quadrupole_coupling_size_MHz": 105, "highest_NQR_line_MHz": 54.3}, "Br3": {"Vzz_1e21_V_per_m2": 15.3, "asymmetry": 0.26, "isotope": "79Br", "quadrupole_coupling_size_MHz": 115, "highest_NQR_line_MHz": 57.9}}}, "ground_state": {"method": "r²SCAN+U", "program": "dft", "energy_above_hull_meV_per_atom": 46, "magnetic_order": "ferromagnetic", "kind_of_order_is_decided_in_this_method": false}, "notes_on_the_results": {"notes": ["In 10²¹ V/m², Vzz comes out as +11.4 (asymmetry 0.50) at Pu. That isn't given as a value, since the f shell may be partly filled, and this calculation can't be relied on for which of its orbitals are filled.", "By Löwdin's projections, Cu's d orbitals hold 9.89 electrons, and dxy + dx²−y² − (dxz + dyz)/2 − dz² is +0.02, with z along the axis of Vzz. These counts move charge from anions to cations, so they compare only between sites with like neighbours, and to about 0.03 electron. A positive imbalance makes Vzz more positive, but uneven p orbitals, which aren't counted, often outweigh it.", "The remaining notes are on the crystal's structure and ground state.", "The ground state's moments on plutonium are the spins alone, without the orbital moments that spin–orbit coupling brings. The real moments on plutonium, and their order, may be quite different, or they may vanish.", "The magnetic order is undecided, since the lowest states are too close to rank with confidence.", "The electrons with a U may settle in several states, and this is the lowest that a search found in this cell."]}, "run_times": {"this_property": ["r²SCAN+U single point with electric field gradients (16 atoms, 96 k-points, spin-polarised): 83 s on 16 vCPUs (Intel Xeon).", "r²SCAN+U single point (16 atoms, 96 k-points, spin-polarised): 2.3 min on 16 vCPUs (Intel Xeon).", "Together these used 58 vCPU-minutes."]}}